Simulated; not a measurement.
{"formula": "Na8P8O24·6H2O", "space_group": "P-1", "property": "refractive index and optical absorption", "method": {"name": "r²SCAN by independent particles, moved to HSE06's gap, without excitons, local fields, phonons or spin–orbit coupling", "program": "dft", "known_error": "In our tests on 54 crystals with direct gaps over 1.2 eV, it missed the refractive index measured below the gap by 3% on average, while Abbe numbers were about a quarter too high, and absorption near the edge was often only half the measured."}, "notes": ["The onsets share the error of HSE06's gap. In our tests on 19 crystals other than halides to which it gave over 6 eV, HSE06 missed the measured gap, mostly an edge of absorption, by 0.65 eV on average, and was usually too narrow.", "The remaining notes are on the crystal's structure and ground state.", "The gap in r²SCAN is typically 20 to 30% too narrow, by our tests."], "values": {"refractive_index_at_long_wavelengths": 1.47, "electronic_permittivity": 2.17, "refractive_index_at_589_nm": 1.48, "refractive_index_at_589_nm_by_polarisation": {"at 30° from b": 1.47, "at 23° from c": 1.48, "at 29° from a": 1.5}, "birefringence_at_long_wavelengths": 0.026, "birefringence_at_589_nm": 0.027, "abbe_number": 81, "onset_of_direct_absorption_at_1_per_μm_eV": 7.73, "onset_above_band_gap_eV": 0.97, "onset_of_direct_absorption_at_10_per_μm_eV": 8.93, "direct_absorption_at_589_nm_per_μm": 0, "efficiency_of_an_ideal_solar_cell_0.5_μm_thick_by_direct_absorption_percent": 0.0}, "structure": {"cell": {"a": 6.569, "b": 10.001, "c": 11.146, "alpha": 104.36, "beta": 101.36, "gamma": 90.88}, "sites": [["Na", "2i", 0.0058, 0.1576, 0.1326], ["Na", "2i", 0.2542, 0.5313, 0.9133], ["Na", "2i", 0.3167, 0.0573, 0.3913], ["Na", "2i", 0.431, 0.2183, 0.7409], ["H", "2i", 0.0407, 0.8806, 0.1462], ["H", "2i", 0.1882, 0.1039, 0.9126], ["H", "2i", 0.2251, 0.3092, 0.533], ["H", "2i", 0.4519, 0.3541, 0.5329], ["H", "2i", 0.463, 0.9754, 0.1219], ["H", "2i", 0.4579, 0.842, 0.0114], ["P", "2i", 0.0892, 0.7244, 0.3084], ["P", "2i", 0.1791, 0.8587, 0.5884], ["P", "2i", 0.2768, 0.4793, 0.1979], ["P", "2i", 0.4689, 0.7461, 0.761], ["O", "2i", 0.0224, 0.8869, 0.6688], ["O", "2i", 0.0459, 0.0897, 0.9224], ["O", "2i", 0.0549, 0.7698, 0.4514], ["O", "2i", 0.0877, 0.3908, 0.1251], ["O", "2i", 0.1203, 0.3204, 0.7726], ["O", "2i", 0.2222, 0.5914, 0.3172], ["O", "2i", 0.223, 0.8307, 0.282], ["O", "2i", 0.3163, 0.9731, 0.5769], ["O", "2i", 0.3206, 0.738, 0.6262], ["O", "2i", 0.3424, 0.7366, 0.8568], ["O", "2i", 0.3654, 0.2799, 0.5415], ["O", "2i", 0.3714, 0.136, 0.2076], ["O", "2i", 0.4034, 0.5489, 0.1302], ["O", "2i", 0.4285, 0.3977, 0.2839], ["O", "2i", 0.4675, 0.1096, 0.9036]], "relaxed_in": "r²SCAN", "starting_structure": "a measured one from the Crystallography Open Database"}, "ground_state": {"method": "r²SCAN", "program": "dft", "energy_above_hull_meV_per_atom": 30, "magnetic_order": "none"}, "notes_on_the_results": {"notes": ["Every transition is moved up by 1.16 eV, which makes the least direct gap 6.81 eV, as in HSE06. The band gap in HSE06 is 6.77 eV, and without phonons nothing is absorbed between the two.", "The transition across r²SCAN's least direct gap, at Γ, is forbidden or nearly so: its Kane energy 2|p|²/m is under 0.01 eV. The first transition at that point whose mean Kane energy is 1 eV or more lies 1.20 eV higher.", "Direct absorption that is under 1 per μm, but can still matter in a thick piece, begins at the least direct gap of 6.81 eV.", "Some polarisation reaches 1 per μm at 7.16 eV, and at 7.92 eV all of them do, a spread of 0.76 eV. The first polarisation lies at 39° from b and the last at 37° from c, 67° apart. In between, the strongest absorption falls back to 1.0 per μm, at 7.44 eV.", "Up to 14 eV, the mean ε₂, smoothed by 0.1 eV, has a peak of 2.3 at 11.3 eV."]}, "run_times": {"this_property": ["HSE06 single point with band energies (58 atoms, 12 k-points, bands at 6 k-points): 39 s on 32 vCPUs (AMD EPYC).", "r²SCAN single point with independent-particle optics (58 atoms, 36 k-points, 18-point k-mesh for the optics, 319 bands, k·p interpolation between the k-points): 80 s on 16 vCPUs (AMD EPYC).", "r²SCAN single point with independent-particle optics (58 atoms, 36 k-points, 1 k-point for the optics, 110 empty bands): 43 s on 16 vCPUs (AMD EPYC).", "Together these used 54 vCPU-minutes."]}}